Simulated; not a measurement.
{"formula": "ZrCl4", "space_group": "P2/c", "property": "Bader charges", "method": {"name": "r²SCAN+rVV10, with Bader's analysis of the density", "program": "our DFT code", "known_error": "In our tests on over 100 crystals, our DFT code's and VASP's mean charges of an element differed by 0.01 e in the median, and by about 0.3 e at most, in perchlorates, where our DFT code's match a calculation with all the electrons."}, "notes": ["Sites are numbered by element in the order of the structure's list, and are given only where an element's atoms differ by 0.05 e or more.", "A Bader charge is not an oxidation state: in a salt it's usually smaller, and in an alloy it also counts how the atoms share the space.", "Our own script averages the atoms' charges, and gives any maximum of the density on a bond between two like atoms of a non-metal or metalloid to those atoms.", "The remaining notes are on the crystal's structure and ground state.", "The gap of a halide in r²SCAN+rVV10 is typically 25 to 35% too narrow, by our tests."], "structure": {"cell": {"a": 6.307, "b": 7.341, "c": 6.214, "beta": 109.05}, "sites": [["Zr", "2e", 0, 0.1672, 0.25], ["Cl", "4g", 0.2306, 0.1093, 0.9973], ["Cl", "4g", 0.2572, 0.3684, 0.4852]], "relaxed_in": "r²SCAN+rVV10", "starting_structure": "a measured one from the Crystallography Open Database"}, "values": {"mean_charges_e": {"Zr": 2.41, "Cl": -0.6}, "charges_of_unlike_sites_e": {"Cl1": -0.65, "Cl2": -0.56}, "mean_basin_volumes_Å3": {"Zr": 11.9, "Cl": 30.9}}, "ground_state": {"method": "r²SCAN+rVV10", "program": "our DFT code", "energy_above_hull_meV_per_atom": 0, "magnetic_order": "none"}, "run_times": {"this_property": ["Our DFT code, r²SCAN+rVV10 single point with Bader charges (10 atoms, 144 k-points): 7 s on 16 vCPUs (AMD EPYC)."]}}